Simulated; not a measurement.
{"formula": "Ca5(BO3)3F", "space_group": "Cm", "property": "relaxed structure and ground state", "method": {"name": "PBEsol", "program": "VASP 6.6.1", "in_general": "The crystal is relaxed with density functional theory in VASP, a plane-wave PAW code, using PBEsol, a GGA functional, with spin. DFT starts from a learned potential's guess (PET-MAD or PET-OMat) where that lies near the starting structure, and from the starting structure too where the guess goes far. A few collinear magnetic orders are tried wherever a moment survives, and the relaxation keeps the starting symmetry unless such an order lowers it. All this is at 0 K, for perfectly ordered crystals, without zero-point energy, spin–orbit coupling, a Hubbard U or long-range dispersion forces. VASP gives the energies, forces and stresses, and our own optimiser moves the atoms and the cell, with the stress corrected for the finite cutoff."}, "structure": {"cell": {"a": 8.091, "b": 15.992, "c": 3.514, "beta": 100.61}, "sites": [["Ca", "2a", 0, 0, 0], ["Ca", "4b", 0.1117, 0.3822, 0.2907], ["Ca", "4b", 0.2349, 0.178, 0.636], ["B", "2a", 0.3539, 0, 0.6742], ["B", "4b", 0.4186, 0.3037, 0.0475], ["O", "2a", 0.1808, 0, 0.5854], ["O", "4b", 0.0568, 0.145, 0.0612], ["O", "4b", 0.2624, 0.3268, 0.843], ["O", "4b", 0.4307, 0.2272, 0.2344], ["O", "4b", 0.4414, 0.0747, 0.7196], ["F", "2a", 0.7948, 0, 0.3915]], "relaxed_in": "PBEsol", "starting_structure": "a measured one from the Crystallography Open Database", "before_relaxation": {"space_group": "Cm", "cell": {"a": 8.129, "b": 16.051, "c": 3.539, "beta": 100.94}, "sites": [["Ca", "2a", 0, 0, 0], ["Ca", "4b", 0.1125, 0.3825, 0.2958], ["Ca", "4b", 0.2343, 0.1782, 0.6337], ["B", "2a", 0.3556, 0, 0.674], ["B", "4b", 0.42, 0.3043, 0.047], ["O", "2a", 0.1826, 0, 0.581], ["O", "4b", 0.0566, 0.1439, 0.055], ["O", "4b", 0.263, 0.3278, 0.843], ["O", "4b", 0.4359, 0.2293, 0.235], ["O", "4b", 0.444, 0.0737, 0.722], ["F", "2a", 0.7952, 0, 0.388]]}}, "values": {"volume_Å3_per_atom": 12.41, "density_g_per_cm3": 2.94, "formation_energy_eV_per_atom": -3.062, "band_gap_eV": 4.29, "least_direct_gap_eV": 4.29, "magnetic_order": "none"}, "measured": ["Measured at an unlisted temperature: a = 8.129 Å, b = 16.051 Å, c = 3.539 Å and β = 100.94° (Acta Crystallographica C 45, 1861, 1989; COD 2018872). The relaxed volume is 1.4% smaller. In the measured cell, the relaxed fractional coordinates put every atom within 0.05 Å of its measured place."], "notes_on_the_results": {"notes": ["Relaxed Ca₅(BO₃)₃F: space group Cm, 18 atoms in the primitive cell, 12.41 Å³ per atom, 2.94 g/cm³", "Neighbours: Ca1 has 4 O (1 at 2.25, 1 at 2.29 and 2 at 2.37 Å) and 2 F at 2.34 and 2.45 Å [CaO₄F₂ octahedron, angles 81 to 101°]. Ca2 has 5 O (2 at 2.27, 1 at 2.32 and 2 at 2.33 Å) and 1 F at 2.38 Å [CaO₅F octahedron, angles 80 to 99°]. Ca3 has 8 O (6 at 2.32 to 2.51 and 2 at 2.88 to 3.01 Å). B1 and B2 have 3 O at 1.38 Å. O1 has 1 B at 1.38 Å and 4 Ca (1 at 2.25, 1 at 2.29 and 2 at 2.88 Å). O2, O3 and O5 have 1 B at 1.38 Å and 3 Ca at 2.27 to 2.49 Å. O4 has 1 B at 1.38 Å and 4 Ca (3 at 2.27 to 2.51 and 1 at 3.01 Å). F has 4 Ca (1 at 2.34, 2 at 2.38 and 1 at 2.45 Å). The shortest Ca–B distance is 2.75 Å and Ca–Ca 3.51 Å.", "Formation energy: −3.062 eV per atom, from fcc Ca (space group Fm-3m), α-rhombohedral B (space group R-3m), O₂ molecules and F₂ molecules.", "Magnetism: no moments survive from a start with parallel spins.", "Band gap (PBEsol): 4.29 eV, direct, at Γ."]}, "run_times": {"this_calculation": ["VASP, PBEsol single point, 2 runs (18 atoms): 40 s (20 k-points, spin-polarised, light settings) and 67 s (84 k-points) on 32 vCPUs (AMD EPYC).", "The learned potential PET-OMat, finite-difference Hessian to precondition DFT's relaxation (18 atoms): 14 s on 4 vCPUs (AMD EPYC).", "VASP, PBEsol relaxation (18 atoms, 20 k-points, 3 steps): 64 s on 32 vCPUs (Intel Xeon).", "VASP, PBEsol single point with band energies (18 atoms, 48 k-points, bands at 109 k-points): 2.0 min on 32 vCPUs (AMD EPYC).", "Together these used 2.6 vCPU-hours."]}}